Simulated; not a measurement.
{"formula": "CsRb3Zn2Pb2", "space_group": "Pm", "property": "Bader charges", "method": {"name": "r²SCAN, with Bader's analysis of the density", "program": "our DFT code", "known_error": "In our tests on over 100 crystals, our DFT code's and VASP's mean charges of an element differed by 0.01 e in the median, and by about 0.3 e at most, in perchlorates, where our DFT code's match a calculation with all the electrons."}, "notes": ["A Bader charge is not an oxidation state: in a salt it's usually smaller, and in an alloy it also counts how the atoms share the space.", "Our own script averages the atoms' charges, and gives any maximum of the density on a bond between two like atoms of a non-metal or metalloid to those atoms.", "The values leave out spin–orbit coupling.", "The remaining notes are on the crystal's structure and ground state.", "Without spin–orbit coupling, the gap in r²SCAN of a compound of Pb, Bi or Po can be far wider than the real one, as it is in PbTe and Bi₂Te₃."], "values": {"mean_charges_e": {"Cs": 0.65, "Rb": 0.7, "Zn": -0.23, "Pb": -1.15}, "mean_basin_volumes_Å3": {"Cs": 44.6, "Rb": 34.8, "Zn": 34.0, "Pb": 58.8}}, "structure": {"cell": {"a": 6.959, "b": 6.887, "c": 7.394, "beta": 109.23}, "sites": [["Cs", "1a", 0, 0, 0], ["Rb", "1a", 0.3393, 0, 0.6741], ["Rb", "1b", 0.0487, 0.5, 0.335], ["Rb", "1b", 0.7073, 0.5, 0.6605], ["Zn", "2c", 0.5297, 0.2501, 0.1677], ["Pb", "1a", 0.7513, 0, 0.4246], ["Pb", "1b", 0.2957, 0.5, 0.9183]], "relaxed_in": "r²SCAN", "starting_structure": "a calculated one from the Open Quantum Materials Database"}, "ground_state": {"method": "r²SCAN", "program": "our DFT code", "energy_above_hull_meV_per_atom": 8, "magnetic_order": "none"}, "run_times": {"this_property": ["Our DFT code, r²SCAN single point with Bader charges (8 atoms, 120 k-points): 35 s on 4 vCPUs (Intel Xeon)."]}}